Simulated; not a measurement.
{"formula": "Ce2NiS4", "space_group": "P2_1/m", "property": "band gap", "method": {"name": "HSE06, without phonons or spin–orbit coupling", "program": "dft", "known_error": "In our tests HSE06 left no gap in two magnets that are measured to have one of about 1 eV or more."}, "notes": ["The calculation keeps the crystal's symmetry, so it could miss a gap that needs orbitals or charges to order, or atoms to pair.", "The remaining notes are on the crystal's structure and ground state.", "r²SCAN leaves the 4f electron of trivalent Ce at the Fermi level, which can make an insulator a metal. A partly filled 4f shell has several states in r²SCAN, and a calculation can end in one that is up to 0.1 eV per atom above the lowest.", "Without a U, r²SCAN can turn an insulating sulfide or selenide with moments into a metal, as r²SCAN did GaV₄S₈ in our tests, though most such metals had no gap in HSE06 either.", "r²SCAN can give a metal moments that are too large, or that the real one lacks, and can choose the wrong order."], "caution": "The crystal's structure or ground state is in some doubt; see the notes after the results.", "structure": {"cell": {"a": 6.586, "b": 5.767, "c": 7.991, "beta": 107.23}, "sites": [["Ce", "2e", 0.2293, 0.25, 0.4315], ["Ce", "2e", 0.2477, 0.25, 0.9387], ["Ni", "2e", 0.7431, 0.25, 0.8157], ["S", "2e", 0.9198, 0.25, 0.0974], ["S", "2e", 0.9274, 0.25, 0.6184], ["S", "4f", 0.4928, 0.5068, 0.7438]], "relaxed_in": "r²SCAN", "starting_structure": "a calculated one from the Alexandria database"}, "values": {"band_gap_eV": 0.0}, "ground_state": {"method": "r²SCAN", "program": "dft", "energy_above_hull_meV_per_atom": 62, "band_gap_eV": 0.0, "magnetic_order": "ferrimagnetic", "kind_of_order_is_decided_in_this_method": false}, "notes_on_the_results": {"notes": ["Neither spin has a gap at the Fermi level in HSE06.", "The remaining notes are on the crystal's structure and ground state.", "The magnetic order is undecided, since the lowest states are too close to rank with confidence."]}, "run_times": {"this_property": ["HSE06 single point with band energies (14 atoms, 48 k-points, bands at 7 k-points, spin-polarised): 74 min on 16 vCPUs (Intel Xeon).", "PBEsol+U single point, 2 runs (14 atoms, 12 k-points, spin-polarised): 24 to 70 s each on 4 vCPUs (Intel Xeon).", "PBEsol+U search for the lowest filling of the orbitals (14 atoms, 12 k-points, spin-polarised, light settings): 2.4 min on 4 vCPUs (Intel Xeon).", "HSE06 single point with band energies, with its SCF unconverged, 2 runs (14 atoms, 48 k-points, bands at 7 k-points, spin-polarised): 5.0 to 5.7 min each on 16 vCPUs.", "Together these used 23 vCPU-hours."]}}